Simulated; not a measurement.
{"formula": "RbCeO(AsO4)", "space_group": "C2/c", "property": "band gap", "method": {"name": "HSE06, without phonons or spin–orbit coupling, but for the values that name the coupling", "program": "dft", "known_error": "In our three tests on gaps that end in an empty f level, HSE06 without spin–orbit coupling lay 0 to 1.1 eV above the measured optical gap."}, "notes": ["The change that spin–orbit coupling makes to the gap is from HSE06 made self-consistent with it.", "Coordinates of k are in the reciprocal axes of the conventional cell."], "values": {"band_gap_eV": 3.95, "gap_type": "direct", "valence_top_at": "zone-boundary point k = (0.5, 0.5, 0)", "conduction_bottom_at": "zone-boundary point k = (0.5, 0.5, 0)", "least_direct_gap_eV": 3.95, "band_gap_with_spin_orbit_eV": 3.84, "least_direct_gap_with_spin_orbit_eV": 3.84}, "structure": {"cell": {"a": 7.494, "b": 10.059, "c": 7.986, "beta": 114.49}, "sites": [["Rb", "4e", 0, 0.3351, 0.25], ["Ce", "4a", 0, 0, 0], ["As", "4e", 0, 0.6876, 0.25], ["O", "4e", 0, 0.0617, 0.25], ["O", "8f", 0.0847, 0.2149, 0.625], ["O", "8f", 0.1808, 0.4125, 0.8933]], "relaxed_in": "r²SCAN", "starting_structure": "a calculated one from the Alexandria database"}, "ground_state": {"method": "r²SCAN", "program": "dft", "energy_above_hull_meV_per_atom": 16, "band_gap_eV": 2.27, "magnetic_order": "none"}, "notes_on_the_results": {"notes": ["The conduction bands are as low at Γ, to within 0.01 eV."]}, "run_times": {"this_property": ["HSE06 single point with band energies, 2 runs (16 atoms): 84 s (18 k-points, bands at 4 k-points) and 2.3 min (45 k-points, bands at 5 k-points) on 16 vCPUs (Intel Xeon).", "r²SCAN+SOC single point with band energies (16 atoms, 24 k-points, with a search for the band edges over many further k-points): 19 s on 16 vCPUs (Intel Xeon).", "HSE06+SOC single point with band energies (16 atoms, 18 k-points, bands at 2 k-points): 2.9 min on 16 vCPUs (AMD EPYC).", "Together these used 1.8 vCPU-hours."]}}